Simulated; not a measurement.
{"material": "Ni₃Ge on 4H-SiC(000-1)", "family": "contacts to silicon carbide", "design": {"semiconductor": "4H-SiC", "face": "(000-1)", "contact": "Ni3Ge"}, "name": "Ni₃Ge on 4H-SiC(000-1)", "semiconductor": "4H-SiC", "semiconductor_face": "(000-1)", "contact": "Ni3Ge", "contact_structure": "Cu₃Au type", "contact_space_group": "Pm-3m", "spin": "none, so any magnetic order is left out", "terminating_element": null, "segregated_element": null, "method": "Periodic cells of alternating semiconductor and contact, each with two interfaces and its own orientation of the contact, which takes the strain. The learned potential PET-MAD chose each cell's endings and arrangement. Our DFT code then relaxed all but the semiconductor's middle in r²SCAN (PAW, 480 eV). A barrier joins r²SCAN's Fermi level to the bulk's HSE06 band edges through the electrostatic potential in that middle, with spin–orbit coupling in the valence edge. It is the named face's, and the interface energy is the mean of that face's and the opposite one's. The interface energy is against the bulk semiconductor and the strained contact, whose strain energy is the learned potential's, at the chemical potentials given, which are in the middle of any range that is left free, and against the pure element for any added atoms. That with no reservoir has each cell at the potentials that favour it least, of those that the two crystals allow. A relaxation has settled once its forces are under 0.12 eV/Å and the next step promises under 0.03 eV, or once they are under 0.35 eV/Å and two steps have gained under 0.03 eV.", "check_against_measurements": {"summary": "This method failed its comparison with measurements on such contacts. Against 8 published barriers of cleanly laid or reacted contacts on bare 6H-SiC, it was 0.39 eV off (root mean square), and 0.18 eV too high on average. Seven more, on oxygen-covered 3C-SiC, were 0.71 eV too low. Over all 15, the difference between two contacts was 0.51 eV off, which is worse than the 0.41 eV of predicting none, and had the right sign in only 12 of 23 pairs that differ by 0.2 eV or more. Most compounds, and interface energies, are unchecked. The calculated gaps are 0.11 to 0.14 eV under the measured ones in Hara's thesis (Kyoto University). So these values are this method's, and aren't known to be a real contact's.", "properties": {}}, "notes": ["with one cell, the barrier is that of the arrangement found, and another search could give a different one", "on this polar face the barrier is rough, as the potential's slope in the semiconductor's middle is followed in a straight line to the face", "every interface is clean and at 0 K; the search lets the outer 3 to 4 Å of each crystal mix, which for a reactive metal can take up most or all of the contact, as that may be only 11 Å thick", "the search is short and can miss the lowest arrangement, and the barriers have no image lowering or band bending", "the k-mesh is shifted to leave out the zone's centre, so states at a band's very edge aren't sampled; a negative barrier means that the Fermi level lies in the band, and its size is rough", "VASP supplied the band edges' small steps from the k-mesh to the true extrema, and the spin–orbit shift", "the search could add or remove outer atoms, so the element that meets the contact needn't be the one that usually ends this face"], "electron_barrier_eV": 0.98, "hole_barrier_eV": 2.15, "hse06_band_gap_eV": 3.14, "interface_energy_J_per_m2": 1.11, "interface_energy_with_no_reservoir_J_per_m2": 1.65, "values_are": "means over the cells", "cells_without_a_result": 0, "barrier_standard_error_eV": 0.27, "barrier_standard_error_is": "from the 0.27 eV by which such a contact's cells usually scatter", "chemical_potentials_against_the_elements_eV": {"Si": -0.36, "C": -0.36, "Ni": -0.16, "Ge": -0.49}, "cells": [{"contact_face": "(100)", "contact_strains_percent": [6.6, 2.6], "area_angstrom2": 41.0, "formula": "C40Ge12Ni42Si45", "electron_barrier_eV": 0.98, "hole_barrier_eV": 2.15, "interface_energy_J_per_m2": 1.11, "rough_electron_barrier_at_the_opposite_face_eV": 1.3, "k_mesh": [6, 4, 1], "largest_force_eV_per_angstrom": 0.045, "relaxation_settled": true, "thickest_mixed_layer_angstrom": 0.0, "contact_atoms": 54, "contact_atoms_over_3.6_angstrom_from_the_semiconductors": 34, "structure_from_the_learned_potential": {"lattice_angstrom": [[4.614, 2.664, 0.0], [-6.152, 5.327, 0.0], [-4.218, 1.333, 36.763]], "species": ["Ni", "Ni", "Ge", "Ge", "Ni", "Ge", "Ni", "Ni", "Ni", "Ni", "Ni", "Ni", "Si", "Si", "Si", "Si", "Si", "C", "C", "C", "C", "C", "Si", "Si", "Si", "Si", "Si", "C", "C", "C", "C", "C", "Si", "Si", "Si", "Si", "Si", "C", "C", "C", "C", "C", "Si", "Si", "Si", "Si", "Si", "C", "C", "C", "C", "C", "Si", "Si", "Si", "Si", "Si", "C", "C", "C", "C", "C", "Si", "Si", "Si", "Si", "Si", "C", "C", "C", "C", "C", "Si", "Si", "Si", "Si", "Si", "C", "C", "C", "C", "C", "Si", "Si", "Si", "Si", "Si", "C", "C", "C", "C", "C", "Si", "Si", "Si", "Si", "Si", "Ni", "Ni", "Ni", "Ni", "Ni", "Ni", "Ge", "Ni", "Ni", "Ge", "Ge", "Ni", "Ni", "Ni", "Ni", "Ni", "Ni", "Ni", "Ge", "Ni", "Ge", "Ni", "Ge", "Ni", "Ni", "Ni", "Ni", "Ni", "Ni", "Ni", "Ge", "Ni", "Ge", "Ni", "Ge", "Ni", "Ni", "Ni", "Ni", "Ni", "Ni", "Ni"], "cartesian_positions_angstrom": [[-2.467, 4.858, -13.882], [-0.024, 0.352, -13.863], [-0.11, 6.226, -13.865], [-1.26, 2.607, -13.863], [1.327, 4.114, -13.841], [2.562, 1.803, -13.825], [0.684, 2.239, -12.487], [-0.586, 4.387, -12.404], [-4.317, 5.387, -12.356], [-1.857, 6.509, -12.078], [-3.006, 3.269, -11.988], [3.018, 3.592, -11.952], [0.047, 0.054, -10.446], [-3.088, 5.32, -10.425], [1.508, 2.664, -10.402], [-0.007, 5.297, -10.391], [-1.482, 2.69, -10.38], [-1.533, 6.23, -9.817], [-3.064, 3.549, -9.78], [3.089, 3.563, -9.784], [-4.597, 6.229, -9.741], [0.015, 3.557, -9.697], [-1.545, 6.227, -7.896], [3.079, 3.554, -7.882], [-3.073, 3.549, -7.877], [-4.611, 6.215, -7.859], [0.003, 3.555, -7.831], [-4.616, 4.433, -7.265], [-1.546, 4.452, -7.259], [-3.074, 7.109, -7.26], [1.548, 4.443, -7.25], [-0.002, 1.772, -7.244], [-0.001, 1.774, -5.348], [-4.614, 4.438, -5.358], [-3.073, 7.106, -5.356], [1.544, 4.443, -5.35], [-1.542, 4.446, -5.355], [1.54, 0.887, -4.728], [-3.076, 3.554, -4.724], [-1.538, 6.218, -4.724], [3.076, 3.551, -4.72], [-0.001, 3.555, -4.728], [1.538, 0.888, -2.832], [-3.076, 3.552, -2.832], [-1.538, 6.215, -2.832], [3.076, 3.552, -2.832], [0.0, 3.552, -2.832], [-3.076, 5.327, -2.209], [-1.538, 2.664, -2.209], [0.0, 5.327, -2.209], [0.0, 0.0, -2.209], [1.538, 2.664, -2.209], [-3.076, 5.327, -0.315], [-1.538, 2.664, -0.315], [0.0, 5.327, -0.315], [0.0, 0.0, -0.315], [1.538, 2.664, -0.315], [1.538, 0.888, 0.315], [-3.076, 3.552, 0.315], [-1.538, 6.215, 0.315], [3.076, 3.552, 0.315], [0.0, 3.552, 0.315], [1.538, 0.888, 2.203], [-3.076, 3.552, 2.203], [-1.538, 6.215, 2.203], [3.076, 3.552, 2.203], [0.0, 3.552, 2.203], [0.0, 1.776, 2.826], [-4.614, 4.44, 2.826], [-3.076, 7.103, 2.826], [1.538, 4.44, 2.826], [-1.538, 4.44, 2.826], [0.002, 1.773, 4.706], [-4.622, 4.434, 4.715], [-3.069, 7.098, 4.729], [1.536, 4.442, 4.705], [-1.539, 4.446, 4.729], [1.536, 0.878, 5.34], [-3.086, 3.554, 5.34], [-1.531, 6.218, 5.418], [3.073, 3.559, 5.341], [0.006, 3.545, 5.341], [-3.094, 3.556, 7.211], [-4.617, 6.194, 7.211], [0.015, 3.525, 7.213], [3.062, 3.574, 7.213], [-1.526, 6.22, 7.351], [1.57, 2.616, 7.826], [-1.561, 2.712, 7.826], [-3.092, 5.316, 7.882], [-0.03, 0.071, 7.91], [0.048, 5.263, 7.911], [-1.723, 3.029, 9.682], [1.761, 2.318, 9.682], [-0.295, 0.566, 9.761], [0.345, 4.781, 9.764], [-3.1, 5.312, 9.783], [2.311, 4.01, 10.969], [0.013, 2.654, 10.974], [-2.604, 7.065, 11.134], [-1.332, 4.861, 11.14], [-3.55, 3.592, 11.181], [-4.816, 5.782, 11.184], [-0.77, 6.656, 12.816], [0.544, 4.39, 12.81], [-0.548, 0.929, 12.81], [1.798, 2.243, 12.885], [-1.778, 3.09, 12.886], [-3.056, 5.337, 12.891], [-4.878, 5.762, 14.503], [-3.598, 3.54, 14.514], [-1.253, 4.889, 14.496], [0.007, 2.654, 14.527], [2.307, 4.0, 14.548], [-2.542, 7.123, 14.507], [-0.778, 6.65, 16.203], [-3.047, 5.339, 16.177], [-1.772, 3.126, 16.206], [0.494, 4.428, 16.206], [1.806, 2.212, 16.206], [-0.501, 0.885, 16.208], [-4.863, 5.774, 17.852], [-3.58, 3.552, 17.827], [-1.28, 4.885, 17.932], [0.007, 2.677, 17.905], [2.322, 3.99, 17.856], [-2.556, 7.085, 17.909], [-0.711, 6.683, 19.563], [-3.138, 5.274, 19.562], [-1.827, 3.083, 19.558], [0.579, 4.491, 19.558], [1.798, 2.217, 19.548], [-0.493, 0.885, 19.545], [-4.842, 5.76, 21.307], [-3.565, 3.555, 21.385], [-1.276, 4.875, 21.128], [0.015, 2.643, 21.17], [2.297, 4.009, 21.268], [-2.561, 7.112, 21.149]]}, "structure_relaxed_in_r2scan": {"lattice_angstrom": [[4.614, 2.664, 0.0], [-6.152, 5.327, 0.0], [-4.26, 1.287, 36.771]], "species": ["Ni", "Ni", "Ge", "Ge", "Ni", "Ge", "Ni", "Ni", "Ni", "Ni", "Ni", "Ni", "Si", "Si", "Si", "Si", "Si", "C", "C", "C", "C", "C", "Si", "Si", "Si", "Si", "Si", "C", "C", "C", "C", "C", "Si", "Si", "Si", "Si", "Si", "C", "C", "C", "C", "C", "Si", "Si", "Si", "Si", "Si", "C", "C", "C", "C", "C", "Si", "Si", "Si", "Si", "Si", "C", "C", "C", "C", "C", "Si", "Si", "Si", "Si", "Si", "C", "C", "C", "C", "C", "Si", "Si", "Si", "Si", "Si", "C", "C", "C", "C", "C", "Si", "Si", "Si", "Si", "Si", "C", "C", "C", "C", "C", "Si", "Si", "Si", "Si", "Si", "Ni", "Ni", "Ni", "Ni", "Ni", "Ni", "Ge", "Ni", "Ni", "Ge", "Ge", "Ni", "Ni", "Ni", "Ni", "Ni", "Ni", "Ni", "Ge", "Ni", "Ge", "Ni", "Ge", "Ni", "Ni", "Ni", "Ni", "Ni", "Ni", "Ni", "Ge", "Ni", "Ge", "Ni", "Ge", "Ni", "Ni", "Ni", "Ni", "Ni", "Ni", "Ni"], "cartesian_positions_angstrom": [[-2.442, 4.896, -13.922], [0.025, 0.41, -13.885], [-0.062, 6.298, -13.897], [-1.238, 2.649, -13.844], [1.379, 4.145, -13.864], [2.608, 1.856, -13.848], [0.716, 2.291, -12.508], [-0.537, 4.486, -12.478], [-4.268, 5.424, -12.383], [-1.869, 6.578, -12.121], [-2.953, 3.275, -12.004], [3.035, 3.6, -11.944], [0.047, 0.036, -10.426], [-3.103, 5.324, -10.428], [1.49, 2.647, -10.402], [-0.02, 5.263, -10.41], [-1.493, 2.673, -10.367], [-1.533, 6.208, -9.804], [-3.087, 3.543, -9.789], [3.076, 3.54, -9.775], [-4.605, 6.225, -9.717], [0.005, 3.538, -9.684], [-1.546, 6.215, -7.895], [3.071, 3.543, -7.882], [-3.082, 3.541, -7.887], [-4.617, 6.209, -7.85], [-0.005, 3.543, -7.831], [-4.619, 4.426, -7.255], [-1.553, 4.44, -7.253], [-3.076, 7.1, -7.249], [1.54, 4.436, -7.245], [-0.01, 1.762, -7.232], [-0.006, 1.768, -5.346], [-4.617, 4.43, -5.356], [-3.076, 7.101, -5.354], [1.538, 4.438, -5.351], [-1.547, 4.44, -5.355], [1.537, 0.882, -4.723], [-3.079, 3.548, -4.72], [-1.541, 6.213, -4.72], [3.071, 3.547, -4.715], [-0.005, 3.55, -4.724], [1.538, 0.888, -2.832], [-3.076, 3.552, -2.832], [-1.538, 6.215, -2.832], [3.076, 3.552, -2.832], [0.0, 3.552, -2.832], [-3.076, 5.327, -2.209], [-1.538, 2.664, -2.209], [0.0, 5.327, -2.209], [0.0, 0.0, -2.209], [1.538, 2.664, -2.209], [-3.076, 5.327, -0.315], [-1.538, 2.664, -0.315], [0.0, 5.327, -0.315], [0.0, 0.0, -0.315], [1.538, 2.664, -0.315], [1.538, 0.888, 0.315], [-3.076, 3.552, 0.315], [-1.538, 6.215, 0.315], [3.076, 3.552, 0.315], [0.0, 3.552, 0.315], [1.538, 0.888, 2.203], [-3.076, 3.552, 2.203], [-1.538, 6.215, 2.203], [3.076, 3.552, 2.203], [0.0, 3.552, 2.203], [0.0, 1.776, 2.826], [-4.614, 4.44, 2.826], [-3.076, 7.103, 2.826], [1.538, 4.44, 2.826], [-1.538, 4.44, 2.826], [0.002, 1.772, 4.707], [-4.623, 4.433, 4.716], [-3.072, 7.098, 4.733], [1.536, 4.443, 4.707], [-1.539, 4.446, 4.733], [1.534, 0.872, 5.337], [-3.09, 3.556, 5.337], [-1.53, 6.22, 5.417], [3.073, 3.561, 5.336], [0.008, 3.544, 5.336], [-3.093, 3.556, 7.213], [-4.618, 6.195, 7.213], [0.013, 3.527, 7.21], [3.062, 3.573, 7.211], [-1.53, 6.218, 7.362], [1.571, 2.614, 7.813], [-1.563, 2.715, 7.813], [-3.095, 5.314, 7.888], [-0.033, 0.077, 7.916], [0.052, 5.258, 7.915], [-1.715, 3.016, 9.665], [1.754, 2.329, 9.665], [-0.298, 0.57, 9.777], [0.348, 4.782, 9.776], [-3.093, 5.316, 9.792], [2.328, 4.001, 10.95], [0.018, 2.677, 10.954], [-2.591, 7.061, 11.156], [-1.329, 4.875, 11.154], [-3.534, 3.595, 11.176], [-4.804, 5.795, 11.178], [-0.749, 6.666, 12.821], [0.56, 4.402, 12.813], [-0.532, 0.938, 12.81], [1.797, 2.244, 12.881], [-1.778, 3.091, 12.882], [-3.069, 5.326, 12.91], [-4.878, 5.769, 14.526], [-3.594, 3.54, 14.539], [-1.242, 4.89, 14.488], [0.011, 2.658, 14.524], [2.311, 4.004, 14.549], [-2.532, 7.133, 14.49], [-0.792, 6.647, 16.202], [-3.03, 5.356, 16.164], [-1.756, 3.13, 16.215], [0.499, 4.417, 16.211], [1.814, 2.221, 16.215], [-0.511, 0.892, 16.211], [-4.861, 5.774, 17.831], [-3.575, 3.559, 17.804], [-1.282, 4.89, 17.929], [0.013, 2.681, 17.914], [2.332, 3.995, 17.87], [-2.558, 7.088, 17.916], [-0.688, 6.694, 19.563], [-3.144, 5.274, 19.555], [-1.845, 3.09, 19.558], [0.574, 4.502, 19.544], [1.793, 2.208, 19.552], [-0.472, 0.884, 19.548], [-4.824, 5.773, 21.33], [-3.566, 3.563, 21.391], [-1.269, 4.886, 21.109], [0.0, 2.649, 21.163], [2.283, 4.003, 21.242], [-2.547, 7.108, 21.134]]}}], "notes_on_the_results": {"notes": ["the search could add or remove atoms at the chemical potentials given, as if from a reservoir, and the interface energy includes what that gained; had the two crystals been their only source, with pure elements left over, the same cells would give 1.65 J/m², or less if those elements reacted in turn"]}, "run_times": ["structure search with the learned potential PET-MAD, 3 runs (79 to 212 atoms): 510 to 880 s each on 16 vCPUs (AMD EPYC, Intel Xeon).", "r²SCAN relaxation in our DFT code (139 atoms): 375 s on 16 vCPUs (Intel Xeon).", "r²SCAN single point in our DFT code (139 atoms): 1,145 s on 16 vCPUs (AMD EPYC)."]}